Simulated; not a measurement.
{"formula": "As2O3", "space_group": "P2_1/c", "property": "the band gap in LAK, TASK, mTASK or HLE17, semilocal stand-ins for a hybrid", "method": {"name": "a meta-GGA made for gaps, starting from the crystal as relaxed in r²SCAN+rVV10", "program": "VASP 6.6.1", "settings": {"functional": "HLE17"}, "run_in": "HLE17", "in_general": "Each meta-GGA is self-consistent on the ground state's structure and magnetic order, without spin–orbit coupling. In our tests against measured gaps, mean errors for s–p semiconductors and wide-gap insulators were: TASK +0.1 and −0.5 eV, mTASK +0.4 and +0.5, LAK −0.2 and −2.4, HLE17 −0.3 and −1.7, and r²SCAN −0.6 and −2.5. All were low for oxides with empty d shells, and TASK averaged −0.7 in oxides and fluorides. VASP gives the levels, and our own scripts find the band edges. Any check in GPAW calls Libxc through a wrapper of our own for LAK and HLE17, and makes some of its PAW files afresh.", "caveats": ["HLE17's authors scaled its exchange and correlation empirically, partly to match semiconductors' measured band gaps, and this crystal may have been among those used."]}, "values": {"band_gap_in_HLE17_in_eV": 4.61, "excess_of_the_least_direct_gap_over_the_band_gap_in_HLE17_in_eV": 0.15}, "structure": {"cell": {"a": 4.525, "b": 12.846, "c": 6.68, "beta": 127.92}, "sites": [["As", "4e", 0.1551, 0.1481, 0.1493], ["As", "4e", 0.2852, 0.099, 0.7412], ["O", "4e", -0.0005, 0.5998, 0.6564], ["O", "4e", 0.1408, 0.2177, 0.5678], ["O", "4e", 0.313, 0.6399, 0.4491]], "relaxed_in": "r²SCAN+rVV10", "starting_structure": "a measured one from the Crystallography Open Database"}, "notes_on_the_results": {"notes": ["Band gap in HLE17, by VASP, on the structure that r²SCAN+rVV10 gave: 4.61 eV, indirect, from a point near k = (0.07, 0.08, 0) to a point near k = (0.35, 0, −0.62). The least direct gap is 4.77 eV, at a point near k = (0.29, 0, −0.57). Here k is in the reciprocal axes of the conventional cell.", "Band gap in r²SCAN+rVV10 itself, by our DFT code in the ground state: 4.20 eV, indirect, from a point near k = (0.09, 0.06, 0.02) to a point near k = (0.37, 0, −0.62)."]}, "run_times": {"this_calculation": ["VASP, HLE17 ground state and band-edge search (20 atoms, 30 k-points): 6.3 min on 16 vCPUs (Intel Xeon)."]}}